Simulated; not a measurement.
{"formula": "Ca2Zr2BiSb", "space_group": "P4mm", "property": "Mössbauer parameters", "of": {"nucleus": "121Sb"}, "method": {"name": "r²SCAN+rVV10", "program": "dft", "known_error": "In our tests its isomer shifts missed 16 measured ones by 0.5 mm/s on average, and its quadrupole couplings missed 83 measured ones of various elements, three of them Sb's, by 10% in the median."}, "notes": ["The parameters are for atoms at rest. Velocities are for the γ ray of 37.13 keV. The coupling is eQVzz, for the ground level's tabulated quadrupole moment Q of −543 mb (Stone, IAEA, INDC(NDS)-0833, 2021).", "The isomer shift is against InSb, from the density at the nucleus by a straight line that is fitted to the measured shifts of 16 sites. In our tests that line put InSb itself at +0.47 mm/s, and not at zero. How well it ranks similar crystals hasn't been tested.", "Spin–orbit coupling is left out, which can move the gradients at and beside Bi and Sb. In our tests it moved some heavy elements' by next to nothing, and Bi's in Bi₂Se₃ by over half."], "values": {"sites": {"Sb": {"isomer_shift_mm_per_s": 1.97, "quadrupole_coupling_mm_per_s": -0.27, "Vzz_1e21_V_per_m2": 0.62, "asymmetry": 0, "Vzz_axis": "along c (towards a neighbouring Ca)"}}}, "structure": {"cell": {"a": 4.402, "c": 8.355}, "sites": [["Ca", "1a", 0, 0, 0], ["Ca", "1b", 0.5, 0.5, 0.3144], ["Zr", "2c", 0.5, 0, 0.6632], ["Bi", "1a", 0, 0, 0.3971], ["Sb", "1b", 0.5, 0.5, 0.9183]], "relaxed_in": "r²SCAN+rVV10", "starting_structure": "a calculated one from the Open Quantum Materials Database"}, "ground_state": {"method": "r²SCAN+rVV10", "program": "dft", "energy_above_hull_meV_per_atom": 56, "magnetic_order": "none"}, "notes_on_the_results": {"notes": ["By Löwdin's projections, Sb's valence shell holds 1.52 s and 4.06 p electrons, of which the p orbital along the axis of Vzz holds 1.37 electrons, and the two across it 1.35 each on average. These counts move charge from anions to cations, so they compare only between sites with like neighbours, and to about 0.03 electron. In our tests an imbalance of under 0.2 electron followed the gradient poorly. In a few test crystals an s electron was worth about −19 mm/s of shift, and a p electron +1."]}, "run_times": {"this_property": ["r²SCAN+rVV10 single point with electric field gradients (6 atoms, 2,366 k-points): 16 s on 16 vCPUs (AMD EPYC).", "r²SCAN+rVV10 single point with electric field gradients (6 atoms, 1,152 k-points): 30 s on 4 vCPUs (AMD EPYC).", "r²SCAN+rVV10 single point (6 atoms, 512 k-points, spin-polarised): 97 s on 4 vCPUs (AMD EPYC).", "Together these used 13 vCPU-minutes."]}}